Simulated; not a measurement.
{"formula": "TlAlGeS3", "space_group": "P2_1/m", "property": "point defect", "of": {"defect": "Al on Ge's site"}, "method": {"name": "HSE06 supercell at one k-point, with the atoms held where r²SCAN left them after a search in PBEsol, and corrected for its size", "program": "VASP 6.6.1, with our DFT code for the band gap and the permittivities, our DFT code for the step to the valence-band top, and pydefect 0.10.1 for the correction", "known_error": "This sort of defect wasn't checked systematically, but donors' levels deeper than 0.1 eV were 0.3 eV from measured ones on average, and anion vacancies' 0.5 eV. Any check of this hybrid's levels against measurement, here or in the notes, used r²SCAN's step from the supercell's highest filled level to the valence-band top. None was repeated with the hybrid's own step, which is used here. That step is calculated in our DFT code, and is taken to be the same in VASP."}, "notes": ["Charges from +1 to −1 were calculated, in a supercell of 48 atoms whose images lie 10.5 Å apart. There, at one mean-value k-point, away from Γ, VASP relaxed nine defect structures with PBEsol, and then, with r²SCAN, the best at each charge that the defect held. A relaxation stops, often at its first step in the second functional, once it is predicted to gain under 4 meV more in the first or 8 meV in the second, and that gain is counted. One that runs out of steps may have up to 50 meV left. The size correction (after Kumagai and Oba) uses a static permittivity of 14 to 29 by axis.", "Only the nearest neighbours are listed, so longer bonds may be left out.", "The remaining notes are on the crystal's structure and ground state.", "With spin–orbit coupling a gap in r²SCAN is usually too narrow, so it needn't be nearer the real one than the gap without."], "caution": "Some of these results are doubtful; see the notes after them.", "values": {"host_band_gap_eV": 1.11, "stable_charges": [1, -1], "further_charges_may_be_stable": true, "transition_levels": [{"charges": "+1/-1", "above_valence_band_eV": 0.52, "below_conduction_band_eV": 0.59}]}, "structure": {"cell": {"a": 8.073, "b": 3.593, "c": 10.081, "beta": 110.19}, "sites": [["Tl", "2e", 0.2228, 0.25, 0.2556], ["Al", "2e", 0.6257, 0.25, 0.1481], ["Ge", "2e", 0.1456, 0.25, 0.5592], ["S", "2e", 0.152, 0.25, 0.7917], ["S", "2e", 0.5937, 0.25, 0.9055], ["S", "2e", 0.6422, 0.25, 0.3962]], "relaxed_in": "r²SCAN", "starting_structure": "a calculated one from the Open Quantum Materials Database"}, "ground_state": {"method": "r²SCAN", "program": "our DFT code", "energy_above_hull_meV_per_atom": 59, "magnetic_order": "none"}, "notes_on_the_results": {"notes": ["VASP then ran HSE06 on three of the defect's structures and on the perfect cell, with the atoms held. Those are the states that were stable in r²SCAN or might become so, and the hybrid hasn't tested any other charge. The valence-band top is the perfect cell's highest level, moved by HSE06's own step from its k-point to the true top, and the gap of 1.1 eV is HSE06's by our DFT code. These values leave out spin–orbit coupling, which narrows the ground state's gap by 0.20 eV. The step from the perfect cell's highest filled level to the valence-band top is 0.22 eV, by two HSE06 runs in our DFT code on r²SCAN's structures: the perfect supercell at its one k-point, and the crystal's own cell on a k-mesh. Having only one k-point shifts that level, usually downwards through the exact exchange, and counting the step from it cancels that error.", "As the Fermi level rises through the gap, the defect's charge goes from +1 to −1. (+1/−1) lies 0.52 eV above the valence-band top and 0.59 eV below the conduction-band bottom. It takes more than one electron at once, but there the charge 0 lies 0.05 eV higher, so near that a negative U isn't shown.", "Counting from the valence-band top, the study from r²SCAN's energies, in the same gap, has (+1/−1) at 0.50 eV.", "At a charge of −1, it has 3 S at 2.28 to 2.33 Å and 2 Ge at 2.71 Å, where Ge had 3 S at 2.33 to 2.42 Å and 2 Ge at 2.87 Å. At a charge of +1, it has 3 S at 2.22 to 2.31 Å, where Ge had 3 S at 2.33 to 2.42 Å, and lies 0.3 Å off the site.", "Not every starting structure settled in the search for a distortion that traps a hole at a charge of −1, so a lower state at a charge of 0 may have been missed.", "The remaining notes are on the crystal's structure and ground state.", "Without spin–orbit coupling, a narrow gap in r²SCAN of a compound of Sb, Te, Hg or Tl can be too wide as well as too narrow."]}, "run_times": {"this_property": ["Our DFT code, r²SCAN single point, 2 runs (12 atoms): 10 s (40 k-points) and 19 s (144 k-points) on 4 vCPUs (Intel Xeon).", "Our DFT code, HSE06 single point with band energies (12 atoms, 70 k-points, bands at 5 k-points): 5.9 min on 16 vCPUs (Intel Xeon).", "Our DFT code, r²SCAN single point with band energies (12 atoms, 70 k-points, bands at 4 k-points): 11 s on 4 vCPUs (Intel Xeon).", "Our DFT code, r²SCAN DFPT Γ-point phonons, permittivity and Born charges with their ground state (12 atoms, 72 k-points, further k-points of its own for the field's response): 58 s on 16 vCPUs (AMD EPYC).", "Our DFT code, r²SCAN DFPT Γ-point phonons with their ground state (12 atoms, 336 k-points): 74 s on 16 vCPUs (Intel Xeon).", "pydefect, finite-size charge corrections, 10 runs: 2 s each on 4 vCPUs, summing to 20 s.", "Our DFT code, HSE06 single point of the perfect supercell for the step to the valence-band top (48 atoms, 1 k-point): 27 s on 16 vCPUs (Intel Xeon).", "Our DFT code, HSE06 single point with band edges for the step to the valence-band top (12 atoms, 84 k-points): 31 s on 16 vCPUs (Intel Xeon).", "Its runs, timed or not, include those on the perfect crystal, and the semilocal search for the defect's structures."]}}